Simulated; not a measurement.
{"material": "amorphous B₆₀H₄₀ at 1.435 g/cm³", "nominal_atomic_percent": {"B": 60.0, "H": 40.0}, "how_its_cells_were_made": "Learned potentials (NEPs) cooled 6 melts of about 140 atoms (starting temperature 1800 to 2400 K) at 4 to 77 K/ps, at the stated density. Of several coolings of each, the amorphous one of lowest energy was annealed by the learned potential PET-MAD. The amorphous ones were 6 from NEP89. VASP, in r²SCAN+rVV10 without spin, then relaxed each glass's atoms at 0 K. Springs hindered gas molecules from forming while it was hot. The density is an input. So fast a quench leaves far more dangling bonds than a real film has, and the composition may really crystallise or unmix.", "cell": "Number 3 of 5. One cell's values scatter about the glass's.", "atoms_in_the_cell": {"B": 84, "H": 56}, "structure": {"method": "A learned potential's quench, last relaxed in r²SCAN+rVV10 by our DFT code.", "cubic_cell_side_angstrom": 10.373, "positions_angstrom": {"B": [[8.85, 2.2, 8.57], [7.97, 7.71, 3.03], [8.27, 5.01, 2.06], [1.41, 3.83, 5.45], [7.5, 9.5, 6.29], [9.28, 3.24, 4.01], [7.03, 6.23, 9.66], [7.24, 1.4, 4.58], [4.24, 10.17, 1.45], [6.74, 4.25, 5.56], [10.25, 4.32, 4.8], [5.33, 6.91, 7.16], [8.78, 1.96, 5.14], [1.4, 6.71, 4.47], [5.68, 3.13, 7.93], [2.26, 5.43, 5.56], [5.18, 4.11, 6.47], [6.81, 6.97, 6.29], [3.07, 1.56, 9.81], [9.92, 1.1, 7.7], [1.36, 5.02, 4.14], [1.88, 5.51, 8.52], [1.54, 2.44, 10.21], [0.6, 6.61, 8.67], [6.62, 5.58, 1.86], [9.36, 2.58, 6.86], [0.05, 7.15, 5.49], [6.37, 7.32, 2.13], [0.09, 5.15, 7.87], [1.37, 0.14, 1.8], [8.71, 0.44, 8.73], [5.29, 6.74, 5.39], [2.66, 5.89, 7.03], [9.11, 6.36, 2.97], [1.76, 7.2, 6.11], [1.54, 1.72, 2.6], [8.45, 7.38, 0.21], [9.48, 6.11, 1.25], [0.58, 1.64, 1.09], [4.3, 5.64, 6.37], [3.06, 2.47, 2.24], [9.85, 0.99, 5.99], [0.25, 6.86, 7.11], [6.0, 10.29, 6.66], [9.03, 10.04, 7.08], [6.77, 4.43, 7.33], [5.2, 5.28, 7.84], [7.33, 6.12, 3.23], [9.24, 7.73, 1.88], [1.74, 9.42, 0.29], [3.07, 2.93, 0.59], [4.76, 2.4, 6.61], [8.24, 5.59, 0.36], [8.31, 3.4, 2.59], [9.53, 5.58, 6.01], [10.18, 5.96, 4.25], [7.32, 10.07, 7.94], [7.67, 8.44, 1.47], [1.49, 0.7, 0.01], [10.34, 3.99, 6.54], [1.56, 3.04, 1.47], [7.67, 2.93, 4.24], [4.17, 1.58, 1.11], [5.71, 6.17, 0.53], [5.19, 5.0, 4.95], [7.34, 2.51, 5.93], [6.31, 1.63, 7.25], [8.45, 0.1, 5.08], [5.96, 1.32, 5.66], [7.31, 1.4, 8.77], [1.67, 4.35, 7.14], [3.51, 9.15, 0.2], [7.81, 5.57, 6.31], [3.03, 0.67, 2.56], [4.3, 0.29, 10.19], [2.01, 7.16, 7.93], [6.79, 6.11, 7.91], [6.62, 10.21, 4.99], [6.75, 5.85, 4.82], [2.82, 10.21, 9.42], [7.53, 2.8, 7.66], [2.76, 9.41, 1.85], [6.73, 4.85, 0.31], [6.65, 7.68, 0.34]], "H": [[9.06, 9.9, 4.24], [6.94, 9.2, 8.64], [0.67, 0.96, 8.05], [3.66, 3.88, 0.18], [7.85, 2.52, 1.93], [5.26, 0.3, 9.53], [0.76, 9.95, 9.95], [4.82, 7.81, 7.74], [2.63, 8.05, 8.34], [5.36, 7.71, 2.61], [9.63, 4.76, 8.64], [4.89, 1.97, 5.31], [6.11, 9.56, 4.15], [8.96, 7.92, 9.67], [2.32, 3.45, 7.55], [3.88, 8.07, 10.3], [6.6, 3.68, 0.17], [7.5, 8.16, 6.18], [4.78, 7.58, 4.73], [9.77, 1.55, 1.1], [0.17, 6.99, 9.67], [6.69, 1.53, 9.76], [9.92, 8.2, 5.32], [4.62, 5.11, 8.85], [3.26, 1.99, 8.72], [4.96, 9.8, 6.98], [10.17, 8.44, 1.99], [6.03, 8.49, 10.1], [1.04, 4.08, 1.66], [5.27, 2.02, 1.26], [3.73, 1.89, 6.9], [1.91, 4.72, 3.15], [7.6, 9.62, 1.4], [0.54, 0.77, 5.5], [2.39, 5.08, 9.49], [2.59, 10.05, 8.27], [9.68, 9.05, 7.2], [0.19, 5.76, 0.89], [2.38, 8.21, 5.96], [3.62, 3.1, 3.08], [7.95, 8.37, 3.99], [3.32, 0.43, 3.7], [9.57, 3.0, 2.78], [0.48, 9.97, 2.36], [9.01, 10.24, 9.73], [2.58, 8.45, 2.5], [9.26, 2.84, 9.48], [1.86, 7.43, 3.67], [5.21, 9.77, 2.0], [4.67, 4.61, 3.96], [1.93, 2.79, 5.23], [4.53, 6.21, 0.46], [0.95, 1.73, 3.62], [1.06, 8.43, 0.3], [1.06, 2.98, 9.29], [5.16, 3.08, 8.98]]}}, "density": {"method": "It's an input.", "g_per_cm3": 1.43}, "pressure": {"method": "The static pressure at that density, in r²SCAN+rVV10 by our DFT code.", "known_error": "It was within 1.5 GPa of VASP's in 19 films. It depends on the quench, and isn't a prediction of a deposited film's stress.", "gpa": 1.9}, "thermal_conductivity": {"method": "Calculated by the harmonic theory of Allen and Feldman, in r²SCAN+rVV10 without spin, by our plane-wave PAW DFT code. That relaxed the cell's atoms again at its volume, to 0.003 eV/Å, and found its force constants by perturbation theory, at 500 eV and the k-point (¼, ¼, ¼). They were interpolated to 4×4×4 wavevectors, with the long-ranged forces of the Born charges. A mode's diffusivity sums its couplings to the others by the heat flux, and we gave that sum's delta function a Gaussian's standard deviation of 1.9 meV, which is four spacings of the lower half of the modes. The modes have Bose–Einstein statistics, and the structure is frozen at every temperature. Anharmonicity, the long free paths of sound waves, any electrons' heat and a film's interfaces are left out.", "known_error": "It failed its check, and can read far too low. For 17 films of silicon nitride, silicon and carbon at room temperature, it gave a median 0.7 of the measured value, and 0.4 to 1.0 for eight in ten. It told them apart no better than one constant does. Hydrogenated silicon came out at a third of the measured value, and a bulk diamond-like carbon at under a tenth. Three carbon films read 0.8 to 1.5 at room temperature, and 0.4 to 0.9 at 100 K.", "cautions": ["Some of these results are doubtful; see the notes after them."], "at_300_k_w_per_m_k": 0.375, "along_x_y_and_z_at_300_k_w_per_m_k": [0.332, 0.379, 0.415], "by_temperature_w_per_m_k": {"100 K": 0.176, "150 K": 0.227, "200 K": 0.278, "250 K": 0.329, "300 K": 0.375, "400 K": 0.446, "500 K": 0.494, "600 K": 0.526}, "notes_on_the_results": {"cautions": ["In this cell, halving or doubling the Gaussian changes the value at 100 K by 17%."]}}, "dielectric_response": {"method": "Perturbation theory in r²SCAN+rVV10 by our DFT code, on a shifted 2×2×2 mesh, with the ions' part from the harmonic modes at Γ. One soft mode can dominate that part in a cell.", "known_error": "These weren't checked against measurements, and defect levels in a quenched cell's gap can inflate them. In 16 cells the electronic constant was a median 7% above that of a method in VASP, and the static one 11%.", "electronic_dielectric_constant": 4.48, "static_dielectric_constant": 5.01, "mean_born_charges_e": {"B": 0.11, "H": -0.16}}, "notes_on_the_results": {"remarks": ["At this density 1 of the 6 melts ended with a large hole, or with no network that runs through the cell in all three directions, and is left out."]}, "run_times": ["r²SCAN+rVV10 relaxation, perturbation theory with a field and Allen–Feldman sums in our DFT code (140 atoms): 652 s on 16 vCPUs (AMD EPYC)."]}